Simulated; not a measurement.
{"formula": "VO2F", "space_group": "Cc", "property": "second-order optical susceptibility", "method": {"name": "r²SCAN perturbation theory to third order, for the electrons at low frequency with the ions held", "program": "The DFT code, with our own scripts for the figures over directions", "known_error": "In our tests on 17 crystals with gaps over 1.5 eV in r²SCAN, a main entry was typically 15% from the one measured with infrared light and at worst 3 times it, in NaNO₂, and small entries were far rougher."}, "notes": ["The response has local fields but no excitons, and keeps r²SCAN's own gap, which is about 1.8 eV on its k-mesh, though a mesh can miss the band edges.", "d is half of χ⁽²⁾, in Voigt's notation with x along a, y along b and z normal to both. Symmetry, and Kleinman's at low frequency, gives the entries that aren't listed, and all change sign in the inverted crystal.", "A powder's d is Kurtz and Perry's root mean square over orientations, which ignores phase matching. The largest d is a size, without its sign.", "Miller's ratio is the powder's d over the cube of the mean linear susceptibility.", "The remaining notes are on the crystal's structure and ground state.", "The gap in r²SCAN is typically 20 to 30% too narrow, by our tests."], "values": {"powder_d_pm_per_V": 26.7, "largest_d_with_pump_and_harmonic_polarised_alike_pm_per_V": 51.8, "light_polarised_for_that_d": "at θ = 15° from z and φ = 180° from x", "d_pm_per_V": {"d33": -47.2, "d11": -13.5, "d32": -11.2, "d13": 10.3, "d31": -10.0, "d12": -6.07}, "refractive_indices_for_light_polarised": {"at θ = 54° from z and φ = 0° from x": 1.966, "along b": 2.125, "at θ = 36° from z and φ = 180° from x": 2.5}, "miller_ratio_pm_per_V": 0.459}, "structure": {"cell": {"a": 8.98, "b": 4.993, "c": 5.162, "beta": 122.59}, "sites": [["V", "4a", 0, 0.2336, 0], ["O", "4a", -0.0011, 0.0371, 0.7016], ["O", "4a", 0.2006, 0.3321, 0.1955], ["F", "4a", 0.4137, 0.0355, 0.6915]], "relaxed_in": "r²SCAN", "starting_structure": "a calculated one from the Materials Project"}, "ground_state": {"method": "r²SCAN", "program": "dft", "energy_above_hull_meV_per_atom": 4, "magnetic_order": "none"}, "run_times": {"this_property": ["r²SCAN DFPT Raman tensors and χ⁽²⁾ with their ground state (8 atoms, 5×5×5 k-mesh, 6×6×6 k-mesh for the density and further k-points of its own for the field's response): 1.7 min on 16 vCPUs (AMD EPYC)."]}}